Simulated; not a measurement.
{"formula": "Ba4Hf3O10", "space_group": "I4/mmm", "property": "lattice thermal conductivity", "of": {"temperature_K": 300}, "method": {"name": "the phonons' Boltzmann equation with three-phonon, four-phonon and isotope scattering, and wave-like tunnelling between branches, on forces from r²SCAN", "program": "The DFT code, phono3py 4.13 and FourPhonon 1.3, with our own scripts for the force constants", "known_error": "In our test of r²SCAN near 300 K on 44 crystals that are bonded in three dimensions, it lay typically 13% above single crystals' measured values and 50% above polycrystals', and one in ten was off by a factor of 2."}, "notes": ["The crystal is taken as perfectly ordered, and any mixing of its elements on one kind of site, as in a solid solution, would usually lower the conductivity, and greatly if their masses differ widely.", "The conductivity is a mean over directions, for the perfect lattice as it is at 0 K, whether or not that survives to this temperature.", "The force constants were fitted to the forces in 68 randomly displaced supercells, with Born charges found by perturbation theory with r²SCAN.", "The strongest bonds set the cubic forces' share, which says little of a loosely held atom.", "The carriers' medians are weighted by the heat that each mode carries, and that of the free path needn't be the product of the other two. These medians follow whichever modes still carry the heat, so more scattering can raise them.", "Branches are counted from the lowest at each wavevector.", "The phonons' mesh has 486 wavevectors, and a listed mode's share of the heat is that of all its equivalent wavevectors together. The modes nearest Γ also stand for the longer waves that the mesh misses, so their shares, and those of the lowest frequencies, depend on the mesh.", "Tunnelling between branches is in the conductivity, and is left out of the shares of the heat and of the medians.", "The grains' walls are taken to scatter every phonon. The values by axis within one grain have the bulk crystal's tunnelling.", "An element's sites are numbered in the order in which the structure lists them.", "Wavevectors q are in the reciprocal axes of the conventional cell.", "The values leave out spin–orbit coupling.", "The remaining notes are on the crystal's structure and ground state.", "The gap in r²SCAN is typically 20 to 30% too narrow, by our tests."], "structure": {"cell": {"a": 4.175, "c": 30.163}, "sites": [["Ba", "4e", 0, 0, 0.2963], ["Ba", "4e", 0, 0, 0.4312], ["Hf", "2a", 0, 0, 0], ["Hf", "4e", 0, 0, 0.1394], ["O", "4c", 0, 0.5, 0], ["O", "4e", 0, 0, 0.0693], ["O", "4e", 0, 0, 0.2082], ["O", "8g", 0, 0.5, 0.1386]], "relaxed_in": "r²SCAN", "starting_structure": "a calculated one from the Alexandria database"}, "values": {"conductivity_W_per_m_K": 4.5, "conductivity_by_axis_W_per_m_K": {"a": 5.3, "b": 5.3, "c": 2.8}, "isotopically_pure_conductivity_W_per_m_K": 4.5, "conductivity_in_100_nm_grains_W_per_m_K": 3.5, "conductivity_by_axis_within_one_100_nm_grain_W_per_m_K": {"a": 4.2, "b": 4.2, "c": 1.9}, "frequency_below_which_heat_is_carried_in_100_nm_grains_cm-1": {"50%": 108, "90%": 318}, "percent_of_heat_by_the_lowest_three_branches_in_100_nm_grains": 32, "lattice_thermal_diffusivity_mm2_per_s": 2.0, "isochoric_heat_capacity_MJ_per_m3_K": 2.26, "heat_carriers": {"median_free_path_nm": 14, "median_speed_km_per_s": 2.7, "median_lifetime_ps": 5.7, "percent_of_heat_capacity_that_carries_half_the_heat": 1.5}, "frequency_below_which_heat_is_carried_cm-1": {"50%": 69, "90%": 301}, "percent_of_heat_by_frequency_cm-1": {"0 to 50": 29, "50 to 100": 31, "100 to 150": 14, "150 to 200": 4, "200 to 250": 4, "250 to 300": 7, "300 to 350": 6, "over 350": 4}, "percent_of_heat_by_branch": {"1": 17, "2": 14, "3": 15, "4": 3, "5": 4, "6": 2, "7 to 51": 46}, "modes_that_carry_the_most_heat": [{"branch": 3, "at": "q = (1/9, 0, 1/3)", "equivalent_wavevectors": 8, "frequency_cm-1": 54, "speed_km_per_s": 5.1, "lifetime_ps": 17, "percent_of_heat": 5.8}, {"branch": 3, "at": "q = (1/9, 0, 0)", "equivalent_wavevectors": 4, "frequency_cm-1": 52, "speed_km_per_s": 5.3, "lifetime_ps": 17, "percent_of_heat": 3.6}, {"branch": 2, "at": "q = (1/9, 0, 1/3)", "equivalent_wavevectors": 8, "frequency_cm-1": 30, "speed_km_per_s": 2.9, "lifetime_ps": 31, "percent_of_heat": 3.5}, {"branch": 1, "at": "q = (1/9, 0, 0)", "equivalent_wavevectors": 4, "frequency_cm-1": 26, "speed_km_per_s": 3.0, "lifetime_ps": 46, "percent_of_heat": 3.1}, {"branch": 3, "at": "q = (0, 0, 1/3)", "equivalent_wavevectors": 2, "frequency_cm-1": 21, "speed_km_per_s": 5.5, "lifetime_ps": 92, "percent_of_heat": 3.0}, {"branch": 1, "at": "q = (1/9, 0, 1/3)", "equivalent_wavevectors": 8, "frequency_cm-1": 29, "speed_km_per_s": 2.9, "lifetime_ps": 26, "percent_of_heat": 3.0}, {"branch": 2, "at": "q = (1/9, 0, 0)", "equivalent_wavevectors": 4, "frequency_cm-1": 28, "speed_km_per_s": 3.0, "lifetime_ps": 35, "percent_of_heat": 2.3}, {"branch": 5, "at": "q = (1/9, 0, 2/3)", "equivalent_wavevectors": 8, "frequency_cm-1": 63, "speed_km_per_s": 4.5, "lifetime_ps": 11, "percent_of_heat": 2.1}], "heat_capacity_weighted_anharmonic_linewidth_percent_of_frequency": 2.5, "cubic_forces_at_classical_thermal_displacements_percent_of_harmonic": 15, "four_phonon_percent_of_heat_carrying_phonons_scattering": 14, "tunnelling_percent_of_conductivity": 11}, "ground_state": {"method": "r²SCAN", "program": "dft", "energy_above_hull_meV_per_atom": 0, "magnetic_order": "none"}, "notes_on_the_results": {"notes": ["The conductivity would be 17% higher without four-phonon scattering, and 1% lower in the relaxation-time approximation.", "Our own correction for the longest sound waves, which phono3py's mesh samples poorly, gives 8% of the conductivity.", "Tunnelling isn't calculated again for the mean values without four-phonon scattering, with one isotope of each element and in grains, but is held at 0.49 W/(m K).", "By the fitted force constants, the lowest optical mode at Γ is 52 cm⁻¹, moving the atoms mostly perpendicular to c, with 48% of its kinetic energy on Ba (30% on Ba1 and 17% on Ba2) and 44% on Hf (44% on Hf2); and the lowest mode of the waves that double the cell, at the zone-boundary point q = (0, 0, 1), is 26 cm⁻¹, moving the atoms mostly perpendicular to c, with 47% of its kinetic energy on Hf (26% on Hf2 and 21% on Hf1), 41% on Ba (32% on Ba2) and 12% on O. Under 40 cm⁻¹ the fit can be off by tens of cm⁻¹, and can hide a weak instability.", "A separate calculation of its harmonic spectrum, by frozen waves, found no imaginary mode at its own wavevectors."]}, "run_times": {"this_property": ["Drawing of randomly displaced supercells: 1 s on 4 vCPUs (Intel Xeon).", "r²SCAN single point, 42 runs: from 9 s (68 atoms, 4 k-points) to 29 s (85 atoms, 3 k-points) on 16 vCPUs, summing to 11 min.", "r²SCAN single point, 30 runs: from 21 s (51 atoms, 3 k-points) to 69 s (51 atoms, 6 k-points) on 4 vCPUs, summing to 16 min.", "r²SCAN DFPT permittivity and Born charges with their ground state (17 atoms, 49 k-points, further k-points of its own for the field's response): 30 s on 16 vCPUs (Intel Xeon).", "phono3py and FourPhonon, phonon Boltzmann transport with three-phonon scattering and randomly sampled four-phonon processes, after a fit of force constants to given forces (17 atoms, 486 three-phonon q-points): 5.7 min on 16 vCPUs (AMD EPYC).", "Together these used 5.6 vCPU-hours."]}}